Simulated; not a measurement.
{"formula": "FrRb4Au5", "space_group": "P4/mmm", "property": "refractive index and optical absorption", "method": {"name": "r²SCAN by independent particles, moved to HSE06's gap, without excitons, local fields, phonons or spin–orbit coupling", "program": "dft", "known_error": "In our tests on 54 crystals with direct gaps over 1.2 eV, it missed the refractive index measured below the gap by 3% on average, while Abbe numbers were about a quarter too high, and absorption near the edge was often only half the measured."}, "notes": ["If p, d or f levels of Au form a band edge, spin–orbit coupling mixes them, which can brighten a weak or forbidden transition, though not one that parity forbids.", "The remaining notes are on the crystal's structure and ground state.", "Nearly all the compounds of Fr from which the hull is built are copies of like elements' compounds, so a missing competing phase is likelier than usual.", "In an intermetallic compound, boride, carbide or silicide of a transition metal, the gap in r²SCAN can be too wide as well as too narrow."], "caution": "Some of these results are doubtful; see the notes after them.", "values": {"refractive_index_at_long_wavelengths": 2.52, "electronic_permittivity": 6.34, "refractive_index_at_589_nm": 3.17, "refractive_index_at_589_nm_by_polarisation": {"across c": 3.12, "along c": 3.27}, "birefringence_at_long_wavelengths": 0.035, "birefringence_at_589_nm": 0.148, "abbe_number": null, "onset_of_direct_absorption_at_1_per_μm_eV": 1.84, "onset_above_band_gap_eV": 1.38, "onset_of_direct_absorption_at_10_per_μm_eV": 2.21, "direct_absorption_at_589_nm_per_μm": 6.5, "efficiency_of_an_ideal_solar_cell_0.5_μm_thick_by_direct_absorption_percent": 3.0}, "structure": {"cell": {"a": 4.152, "c": 20.67}, "sites": [["Fr", "1a", 0, 0, 0], ["Rb", "2g", 0, 0, 0.2065], ["Rb", "2g", 0, 0, 0.402], ["Au", "1d", 0.5, 0.5, 0.5], ["Au", "2h", 0.5, 0.5, 0.111], ["Au", "2h", 0.5, 0.5, 0.3039]], "relaxed_in": "r²SCAN", "starting_structure": "a guess, made by putting other elements into another crystal's structure, with its cell estimated from like compounds, by learned potentials and a fit to DFT's volumes"}, "ground_state": {"method": "r²SCAN", "program": "dft", "energy_above_hull_meV_per_atom": 23, "magnetic_order": "none"}, "notes_on_the_results": {"notes": ["Every transition is moved down by 0.04 eV, which makes the least direct gap 1.75 eV, as in HSE06. The band gap in HSE06 is 0.46 eV, and without phonons nothing is absorbed between the two.", "The transition across r²SCAN's least direct gap, at X, is weak: its Kane energy 2|p|²/m is 0.43 eV, as a mean over polarisations (0.64 across c and 0.00 along c). The first transition at that point whose mean Kane energy is 1 eV or more lies 0.41 eV higher.", "The polarisations' onsets lie close together: their spread, from where one reaches 1 per μm to where all do, is 0.04 eV.", "Up to 9 eV, the mean ε₂, smoothed by 0.1 eV, has peaks of 11 at 3.5 eV and 2.3 at 8.2 eV.", "Light of 589 nm lies above the direct gap, so the index there is the real part of a complex one, which we haven't tested and which can change fast with the wavelength. The mean index rises by 0.0725 from 656 to 486 nm, for an Abbe number of 30.0, which doesn't count, since the crystal absorbs at or near those wavelengths.", "Sunlight (AM1.5G) offers 66.8 mA/cm² above the band gap of 0.46 eV, of which a film 500 nm thick on a mirror, with no reflection at its front, absorbs 18.9 by direct transitions. With only the radiative loss of a perfect absorber with that gap, a film's efficiency would be 3.0%. With so indirect a gap a real film also absorbs with a phonon's help, as silicon does, and could be far more efficient.", "Spin–orbit coupling, which is left out, narrows the least direct gap by 0.40 eV, and may move the onsets by as much. The absorption at 589 nm could then be much stronger. A solar cell's efficiency could be far from this one.", "The onsets share the error of HSE06's gap. In our tests on 27 semiconductors to which it gave under 1 eV, HSE06 missed the measured gap by 0.2 eV on average."]}, "run_times": {"this_property": ["HSE06 single point with band energies (10 atoms, 50 k-points, bands at 5 k-points): 18 s on 32 vCPUs (Intel Xeon).", "r²SCAN single point with independent-particle optics, 2 runs (10 atoms, 98 k-points): 15 s (1 k-point for the optics, 21 empty bands) and 4.2 min (61 empty bands, k·p interpolation between the k-points) on 4 vCPUs (AMD EPYC).", "Together these used 27 vCPU-minutes."]}}